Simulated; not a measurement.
{"property": "core-level binding energies and their shifts (XPS)", "surface": "hydroxylated monoclinic HfO₂(-111), with 2.3 terminal OH and 2.3 bridging OH per nm²", "species": "What this step leaves on the surface.", "step": "First ligand exchange, on hydroxylated monoclinic HfO₂(-111), with 2.3 terminal OH and 2.3 bridging OH per nm²: VO(OiPr)₃ binds at O–H and loses OiPr as iPrOH", "equation": "O–H* + VO(OiPr)₃ → O–VO(OiPr)₂* + iPrOH", "notation": "A star marks what is bound to the surface. OiPr is isopropoxo.", "molecules": ["VO(OiPr)₃, triisopropoxooxovanadium", "iPrOH, isopropanol"], "structure_from": "r²SCAN+rVV10 in our DFT code relaxed it, after a search with a learned potential. In that functional the step's energy is -2.46 eV, where a negative one is downhill. That doesn't show that the step occurs, and the product may have lower forms.", "series": ["Core levels after a step on several surfaces: VO(OiPr)₃ binds at X–H and loses OiPr as iPrOH, changing the surface", "Core levels after a step on hydroxylated monoclinic HfO₂(-111), with 2.3 terminal OH and 2.3 bridging OH per nm²: VOL₃ binds at O–H and loses L as HL, changing the ligand L"], "slab": "The slab was cut from the bulk crystal, with 3 trilayers, of which the lowest is held. Water was split on it, at places that were sought with the learned potential PET-MAD and ranked in r²SCAN+rVV10. Its back has the same ending, which is held too. Here its cell has 81 O, 36 Hf, 25 H, V and 6 C in all, on 1.31 nm², which makes 0.76 of the added species per nm². A terminal OH can lean over to bridge two Hf at almost no change of energy, so an adsorbate can move it. On the like face of ZrO₂ every OH is bridging.", "definition": "A binding energy is the energy that takes one electron out of that atom's core shell, with the other electrons relaxed and the nuclei held, as in the main line of an X-ray photoelectron spectrum (XPS). It counts from the clean face's vacuum level, with the substrate's own lines held where they are on the clean face, as spectra are aligned in practice. A measured spectrum counts from the sample's Fermi level, and so lies several eV lower, so it's the distances between the lines here, the substrate's included, that compare with one. A shift is this line less the other, so that a positive one is a higher binding energy. Its initial-state part is the change in the depth of the shell's Kohn–Sham level without a hole, and its final-state part is the rest, which is negative where the hole is better screened. Satellites, multiplets and vibrations are left out.", "method": "Plane-wave PAW DFT in VASP 6.6.1, in r²SCAN, HSE06 and PBEsol, all on that one structure, with a cutoff of 450 eV, real-space projectors, Gaussian smearing of 0.05 eV, the Γ point, and the Coulomb kernel cut off across the vacuum. The PAW files are O, Hf_sv_GW, H, V_sv and C. Each energy is the difference of two self-consistent total energies, with and without the hole (ΔSCF). The hole is spherical and has no spin, and the rest of the core is frozen. The runs have no spin. The electron leaves the slab. Our own classical correction turns the thin slab, with a hole in every cell, into a thick solid with one hole. It treats the hole as a charge in a layered dielectric (after Komsa and Pasquarello, Phys. Rev. Lett. 110, 095505, 2013), whose permittivity is the slab's own answer to a field in r²SCAN. With a hole the bands' fillings are held, with few or no empty bands, so VASP's warnings of too few bands and of their order are expected. The energy is minimised until a step gains under 3 meV, or for at most 16 steps (twice, if those still gain over 30), in PBEsol from the ground state's orbitals, and then in each other functional from the last one's. That aims at the state which grows out of the ground state, though where the hole pulls an empty level down, electrons can drift into it. Charges are Bader's, from critic2, and count the hole's own. They're only a rough guide to a shift, since a hole makes its atom's basin swell, and the border between two atoms of one element moves easily. So a species' gain of Bader electrons overstates what the hole draws from the slab, most of all where its atom is bonded to the surface. A bond here is a distance within about 0.4 Å of the sum of two covalent radii.", "scale": "The calculation gives only differences, so each functional is made to match one measured line of each element, which no shift depends on: V 2p3/2 at 512.1 eV from the Fermi level in vanadium (as given by the X-Ray Data Booklet), with HSE06 made to match r²SCAN on VOCl3 gas instead; O 1s at 539.9 eV in H2O gas (as given by Ozaki et al., 2016); C 1s at 290.84 eV in CH4 gas (as given by Wang and Chong, 2025); Hf 4f7/2 at 14.2 eV from the Fermi level in hafnium (as given by the X-Ray Data Booklet), with HSE06 made to match r²SCAN on HfCl4 gas instead. ", "known_errors": "Our lab check was on OH, water and small molecules on oxides, half of them on TiO₂. r²SCAN missed 14 measured shifts between two lines of one element in one sample by 0.30 eV on average, or 11% of their mean size (HSE06 by 0.31 eV and PBEsol by 0.29 eV), and by 1.1 at most, and had the right sign in 14 of the 14 of 0.2 eV or more. It missed 4 distances between lines of unlike elements by 0.34 eV on average, or 0.16% (HSE06 by 0.26 eV and PBEsol by 0.53 eV), and by 0.5 at most. That met our own marks. It had no case like this one, with such a species on this sort of substrate, so these values' errors may be larger. A transition metal's own line in a compound is less sure: r²SCAN missed 6 measured shifts of Ti, Cr, Fe and Co between gases by 0.45 eV on average, or 18% (HSE06 by 0.30 eV). The scale of V and Hf is set in a metallic crystal, and carries over to other materials less well. On such scales r²SCAN's binding energies of gases were off from measurements by -0.1 to +0.1 eV for Sn, -1.2 to -0.3 eV for Ti, -1.1 to -0.3 eV for Cr, +0.3 to +0.4 eV for Fe and +0.2 to +0.9 eV for Co (at most 0.3%), and no other element was tested. A distance between such a line and another element's has that error too, and shifts between like compounds should be surer. On the molecules by which we chose the PAW files, r²SCAN's shifts differed on average from those of all-electron PySCF, whose whole core relaxes, by 0.21 eV for V (5%; 2 molecules; 0.01 eV in the final-state part alone), 0.03 eV for O (2%; 8 molecules; 0.05 eV in the final-state part alone), 0.05 eV for C (1%; 10 molecules; 0.03 eV in the final-state part alone) and 0.04 eV for Hf (2%; 3 molecules; 0.25 eV in the final-state part alone). In tests on a few insulators and semiconductors, a line moved by 0.03 eV on average and 0.16 at most with the holes twice as far apart, at the same coverage (21 holes, in PBEsol); by 0.03 eV on average and 0.10 at most with a thicker slab (9 holes, in PBEsol); by 0.01 eV on average and 0.08 at most with a finer k-mesh (15 holes, in PBEsol); by 0.03 eV on average and 0.13 at most with a cutoff of 600 eV and exact projectors (9 holes, in r²SCAN). Between our thin slabs of one compound, the distance of the substrate's own lines from each other varies by up to about 0.4 eV (0.7 in SrTiO₃). No shift of a surface species from a free molecule was checked against measurements, and such a one also has the error of the face's vacuum level. The lines are for this coverage, and include the field of the species in the other cells. In three PBEsol tests outside metals, a quarter of the coverage moved a line by 0.14 to 0.37 eV, or 14 to 27% of the species' change to the vacuum level. A line also depends on its structure: bonds 0.02 Å shorter moved one molecule's Hf 4f by 0.22 eV.", "substrate": {"about": "Its own lines are of a hole on one atom near the clean slab's middle, which is only 5 Å under its outermost atoms, moved by their initial-state shifts to the mean of that element's atoms there.", "binding_energy_eV": {"Hf 4f7/2": {"r²SCAN": 21.33, "HSE06": 21.31, "PBEsol": 20.97}, "O 1s": {"r²SCAN": 535.2, "HSE06": 535.2, "PBEsol": 535.35}}, "standard_deviation_of_those_atoms'_levels_in_r²SCAN_eV": {"Hf": 0.05, "O": 0.21}, "electronic_permittivity_in_the_slab's_middle_in_r²SCAN": 4.5, "change_of_the_vacuum_level_from_the_clean_face's_in_r²SCAN_eV": -0.21}, "lines": [{"line": "V 2p3/2", "atom": "V1", "which_is": "V in C6H14O3V, bonded to 3 O, and to 2 O of the surface", "atoms_like_it_with_itself": 1, "bond_lengths_ang": {"O": [1.59, 1.87, 1.89], "surface O": [1.72, 2.17]}, "height_over_the_clean_face's_outermost_heavy_atom_ang": 0.7, "doubt": "Its energy was slow to settle, probably as electrons drifted into a level that the hole pulls down. So every functional's value may include some or all of that transfer, and a measured line may be split, or lie higher. ", "binding_energy_eV": {"r²SCAN": 522.01, "HSE06": 522.25, "PBEsol": 521.5}, "shifts": [{"from": "free VO(OiPr)3's V bonded to 4 O", "eV": {"r²SCAN": -0.32, "HSE06": -0.26, "PBEsol": -0.38}, "initial-state_part_in_r²SCAN_eV": 0.87, "final-state_part_in_r²SCAN_eV": -1.19}], "in_r²SCAN": {"bader_charge_without_and_with_the_hole_e": [2.21, 1.9], "species'_gain_of_bader_electrons_with_the_hole": 0.55, "correction_for_the_hole's_images_already_included_eV": 2.65}}, {"line": "O 1s", "atom": "O2", "which_is": "O in C6H14O3V, bonded to C and V, and to Hf of the surface", "atoms_like_it_with_itself": 2, "bond_lengths_ang": {"C": [1.46], "V": [1.87], "surface Hf": [2.26]}, "height_over_the_clean_face's_outermost_heavy_atom_ang": 0.4, "binding_energy_eV": {"r²SCAN": 536.69, "HSE06": 536.71, "PBEsol": 536.77}, "shifts": [{"from": "the substrate's own line", "eV": {"r²SCAN": 1.48, "HSE06": 1.52, "PBEsol": 1.43}, "initial-state_part_in_r²SCAN_eV": 1.19, "final-state_part_in_r²SCAN_eV": 0.29}, {"from": "free VO(OiPr)3's O bonded to C and V", "eV": {"r²SCAN": -0.13, "HSE06": -0.13, "PBEsol": -0.16}, "initial-state_part_in_r²SCAN_eV": 0.92, "final-state_part_in_r²SCAN_eV": -1.05}], "in_r²SCAN": {"bader_charge_without_and_with_the_hole_e": [-1.15, -0.72], "species'_gain_of_bader_electrons_with_the_hole": 0.26, "range_of_the_like_atoms'_initial-state_shifts_from_this_one_eV": [0.0, 0.13], "correction_for_the_hole's_images_already_included_eV": 2.66}}, {"line": "C 1s", "atom": "C3", "which_is": "C in C6H14O3V, bonded to H, O and 2 C", "atoms_like_it_with_itself": 2, "bond_lengths_ang": {"H": [1.09], "O": [1.46], "C": [1.51, 1.51]}, "height_over_the_clean_face's_outermost_heavy_atom_ang": 1.4, "binding_energy_eV": {"r²SCAN": 291.21, "HSE06": 291.3, "PBEsol": 291.19}, "shifts": [{"from": "free VO(OiPr)3's C bonded to H, O and 2 C", "eV": {"r²SCAN": -0.74, "HSE06": -0.73, "PBEsol": -0.79}, "initial-state_part_in_r²SCAN_eV": 0.3, "final-state_part_in_r²SCAN_eV": -1.04}], "in_r²SCAN": {"bader_charge_without_and_with_the_hole_e": [0.46, -0.6], "species'_gain_of_bader_electrons_with_the_hole": 0.19, "range_of_the_like_atoms'_initial-state_shifts_from_this_one_eV": [0.0, 0.19], "correction_for_the_hole's_images_already_included_eV": 2.76}}, {"line": "O 1s", "atom": "O4", "which_is": "O in C6H14O3V, bonded to V", "atoms_like_it_with_itself": 1, "bond_lengths_ang": {"V": [1.59]}, "height_over_the_clean_face's_outermost_heavy_atom_ang": 2.3, "binding_energy_eV": {"r²SCAN": 535.61, "HSE06": 535.74, "PBEsol": 535.71}, "shifts": [{"from": "the substrate's own line", "eV": {"r²SCAN": 0.4, "HSE06": 0.55, "PBEsol": 0.36}, "initial-state_part_in_r²SCAN_eV": 0.62, "final-state_part_in_r²SCAN_eV": -0.22}, {"from": "free VO(OiPr)3's O bonded to V", "eV": {"r²SCAN": -0.82, "HSE06": -0.79, "PBEsol": -0.85}, "initial-state_part_in_r²SCAN_eV": 0.35, "final-state_part_in_r²SCAN_eV": -1.17}], "in_r²SCAN": {"bader_charge_without_and_with_the_hole_e": [-0.78, -0.51], "species'_gain_of_bader_electrons_with_the_hole": 0.4, "correction_for_the_hole's_images_already_included_eV": 2.68}}, {"line": "C 1s", "atom": "C5", "which_is": "C in C6H14O3V, bonded to 3 H and C", "atoms_like_it_with_itself": 4, "bond_lengths_ang": {"H": [1.09, 1.09, 1.09], "C": [1.51]}, "height_over_the_clean_face's_outermost_heavy_atom_ang": 2.1, "binding_energy_eV": {"r²SCAN": 289.63, "HSE06": 289.66, "PBEsol": 289.61}, "shifts": [{"from": "free VO(OiPr)3's C bonded to 3 H and C", "eV": {"r²SCAN": -0.68, "HSE06": -0.68, "PBEsol": -0.72}, "initial-state_part_in_r²SCAN_eV": 0.21, "final-state_part_in_r²SCAN_eV": -0.89}], "in_r²SCAN": {"bader_charge_without_and_with_the_hole_e": [0.07, -1.1], "species'_gain_of_bader_electrons_with_the_hole": 0.15, "range_of_the_like_atoms'_initial-state_shifts_from_this_one_eV": [-0.03, 0.06], "correction_for_the_hole's_images_already_included_eV": 2.86}}, {"line": "Hf 4f7/2", "atom": "Hf6", "which_is": "surface Hf bonded to 6 O, and to O of the species", "atoms_like_it_with_itself": 2, "bond_lengths_ang": {"O": [2.04, 2.08, 2.16, 2.17, 2.19, 2.22], "species O": [2.2]}, "height_over_the_clean_face's_outermost_heavy_atom_ang": -1.6, "binding_energy_eV": {"r²SCAN": 21.46, "HSE06": 21.46, "PBEsol": 21.1}, "shifts": [{"from": "the substrate's own line", "eV": {"r²SCAN": 0.14, "HSE06": 0.16, "PBEsol": 0.13}, "initial-state_part_in_r²SCAN_eV": 0.05, "final-state_part_in_r²SCAN_eV": 0.09}], "in_r²SCAN": {"bader_charge_without_and_with_the_hole_e": [2.68, 2.83], "correction_for_the_hole's_images_already_included_eV": 2.42}}, {"line": "O 1s", "atom": "O7", "which_is": "surface O bonded to 3 Hf, and to V of the species", "atoms_like_it_with_itself": 1, "bond_lengths_ang": {"Hf": [2.17, 2.18, 2.19], "species V": [2.17]}, "height_over_the_clean_face's_outermost_heavy_atom_ang": -1.4, "binding_energy_eV": {"r²SCAN": 534.9, "HSE06": 534.95, "PBEsol": 535.06}, "shifts": [{"from": "the substrate's own line", "eV": {"r²SCAN": -0.3, "HSE06": -0.25, "PBEsol": -0.29}, "initial-state_part_in_r²SCAN_eV": -0.31, "final-state_part_in_r²SCAN_eV": 0.01}], "in_r²SCAN": {"bader_charge_without_and_with_the_hole_e": [-1.33, -0.82], "correction_for_the_hole's_images_already_included_eV": 2.47}}, {"line": "O 1s", "atom": "O8", "which_is": "surface O bonded to Hf, and to V of the species", "atoms_like_it_with_itself": 1, "bond_lengths_ang": {"Hf": [2.12], "species V": [1.72]}, "hydrogen_bonds": ["accepted from O, 2.06 Å from the H"], "height_over_the_clean_face's_outermost_heavy_atom_ang": 0.0, "binding_energy_eV": {"r²SCAN": 535.43, "HSE06": 535.48, "PBEsol": 535.51}, "shifts": [{"from": "the substrate's own line", "eV": {"r²SCAN": 0.23, "HSE06": 0.29, "PBEsol": 0.17}, "initial-state_part_in_r²SCAN_eV": 0.42, "final-state_part_in_r²SCAN_eV": -0.19}], "in_r²SCAN": {"bader_charge_without_and_with_the_hole_e": [-1.07, -0.69], "correction_for_the_hole's_images_already_included_eV": 2.61}}], "agreement_of_the_functionals": {"shifts_whose_sign_they_agree_on": 10, "shifts_whose_sign_they_disagree_on": 0, "their_mean_span": "0.08 eV, or 15% of the shifts' mean size"}, "clean_face's_top_atoms'_binding_energies_in_r²SCAN_eV": ["O bonded to H and Hf, 0.0 Å deep: 535.96", "Hf bonded to 7 O, 1.9 Å deep: 21.28", "Hf bonded to 7 O, 2.2 Å deep: 21.59", "O bonded to H and 2 Hf, 0.6 Å deep: 536.22", "O bonded to 3 Hf, 1.3 Å deep: 534.75", "O bonded to 3 Hf, 1.2 Å deep: 535.15", "Hf bonded to 6 O, 1.9 Å deep: 21.52", "O bonded to 4 Hf, 2.8 Å deep: 535.51", "O bonded to 3 Hf, 2.0 Å deep: 534.75", "O bonded to 3 Hf, 1.7 Å deep: 535.11", "O bonded to 3 Hf, 3.2 Å deep: 535.19"], "structure": {"about": "In Å, with z along the outward normal. The atoms with lines are numbered, and the rest of the species and the slab's nearest atoms follow.", "cell_ang": [[11.87, 0.0, 0.0], [-4.945, 11.033, 0.0], [0.0, 0.0, 24.0]], "atoms": ["V1 0.00 0.00 0.00", "O2 0.86 -1.63 -0.28", "C3 1.19 -2.66 0.71", "O4 -0.16 -0.03 1.58", "C5 -0.05 -3.16 1.41", "Hf6 1.49 2.03 -2.27", "O7 0.53 0.06 -2.10", "O8 -1.59 -0.01 -0.64", "C 2.25 -2.12 1.64", "H 3.09 -1.73 1.07", "H 1.85 -1.33 2.27", "H 2.62 -2.92 2.28", "H 1.64 -3.46 0.12", "H -0.80 -3.48 0.68", "H 0.21 -4.01 2.04", "H -0.49 -2.38 2.04", "C 2.07 2.09 1.84", "C 1.13 2.68 0.81", "C -0.15 3.25 1.39", "O 0.80 1.70 -0.21", "H 2.44 2.90 2.48", "H 2.93 1.63 1.34", "H 1.57 1.35 2.45", "H 1.66 3.47 0.26", "H 0.09 4.04 2.10", "H -0.78 3.65 0.61", "H -0.69 2.46 1.93", "O 2.75 3.59 -2.64", "H -2.57 -1.81 -0.87", "O 2.47 1.04 -3.81", "Hf -1.53 0.46 -2.71", "O -0.29 2.06 -3.49", "Hf 0.98 -2.02 -2.50", "O 3.27 1.21 -1.35", "O 0.41 3.93 -1.88", "O 3.86 -3.89 -0.69", "H 3.78 1.95 -0.92", "O -1.09 -1.55 -3.29", "O -0.28 -3.63 -1.87", "H 3.05 -5.41 -0.94", "O -3.49 -0.11 -2.61", "O 2.09 -3.81 -2.61", "O 2.52 -6.16 -1.32", "O 3.01 -1.42 -2.43", "O 4.48 3.55 -0.66", "O -3.09 -2.50 -1.31", "H 4.68 -3.95 -0.20", "O -2.60 2.28 -2.44", "Hf 0.83 -5.43 -2.38", "Hf 4.21 0.18 -2.92", "H 5.28 3.52 -0.14"]}, "run_times": ["the ground state of a slab in VASP, in PBEsol and then r²SCAN and then HSE06, with its answer to a field (149 atoms): 3,515 s on 16 vCPUs (AMD EPYC).", "a core hole of a slab in VASP, in PBEsol and then r²SCAN and then HSE06, 8 runs (149 atoms): 2,004 to 2,713 s each on 16 vCPUs (AMD EPYC, Intel Xeon)."]}